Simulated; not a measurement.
{"material": "amorphous SiO₂/largely crystalline HfO₂ with an oxide layer of 50% Ge and 50% Rb, at 3.6×10¹⁴ cations/cm²", "family": "thinner and thicker dipole layers between amorphous silica and largely crystalline hafnia", "design": {"dopant": "Rb", "codopant": "Ge", "share": 50, "cations": 4}, "added_cations_1e14_per_cm2": {"Ge": 1.81, "Rb": 1.81}, "method": "Learned potentials made this structure. NEP89 quenched the two films, and PET-MAD relaxed them, and then, with every mass set to 25 u, melted the middle of the stack at 5000 K, held it at 3200 K for 4.5 ps, cooled it to 1400 K in 9 ps and then to 100 K, and relaxed it. r²SCAN at 500 eV (PAW, Γ point, dipole correction) then relaxed it for up to 12 steps, towards 0.12 eV/Å. Atoms tagged 0 stayed where the potentials put them, and those tagged 2 moved as one body. The undoped stacks' and crystalline oxides' values were calculated beforehand in the DFT code, with the same PAW files. A threshold shift is the vacuum step of a blank, which is the same stack with a layer of HfO₂, less this stack's. The blank's layer has as many cations as this one. What HSE06 adds to the blank is taken from a blank with eight. No cell was tested for whether bonds still join the silica to the hafnia.", "check_against_measurements": "At this dose the method failed its check. With La, Al and Y, mean shifts from the blank were 0.165 V off, where predicting no shift gives 0.166, though the three came out in the measured order. From the stack with no layer, which wasn't the check's zero, they were 0.05 V off. The measured values were interpolated or scaled from other doses, and the other elements and quantities are unchecked at this one. No measured shift was compared for Ge. No measured shift was compared for Rb.", "limits": "There is no silicon channel, gate metal or fixed charge, and the layer was put at the interface by hand. The potentials have no explicit long-range electrostatics. PET-MAD's energies favour large dipoles more than r²SCAN's do, so it probably exaggerates differences between layers. The slab's free faces can set its gap. The melt's height is fixed by an assumed volume for each oxide, which the added thickness mostly repeats.", "note": "This is one small glass. Its step scatters from glass to glass by 0.6 to 1.2 V, depending on the layer, so only the mean of many is a prediction. A state's shares are as the DFT code divides it among the atoms, and another division would give other shares.", "zero_of_the_shifts": "The blank only adds HfO₂ to HfO₂, which should shift nothing, yet its vacuum step lies 0.21 ± 0.05 V from that of the stack with no layer, for an unknown cause. So the zero of these shifts is unsure by about that much, and those from the blank were mostly more negative than the measured ones.", "threshold_shift_of_all_cells_V": {"mean": -0.811, "standard_error": 0.086, "cells": 125, "mean_from_the_stack_with_no_layer": -0.596}, "r2SCAN": {"vacuum_step_hafnia_less_silica_eV": -1.369, "slab_gap_eV": 4.262, "highest_filled_state_shares": {"O": 0.94, "Si": 0.0, "Hf": 0.05, "Rb": 0.0, "Ge": 0.0}, "lowest_empty_state_shares": {"O": 0.41, "Si": 0.0, "Hf": 0.58, "Rb": 0.0, "Ge": 0.0}, "threshold_shift_V": -0.551, "largest_force_left_eV_per_angstrom": 0.109, "dopants": {"Ge": {"effective_coordination_number": 3.89, "oxygen_bond_angstrom": 1.752, "share_of_its_oxygens_on_Si": 0.12, "share_of_its_oxygens_on_Hf": 0.88}, "Rb": {"effective_coordination_number": 7.79, "oxygen_bond_angstrom": 2.966, "share_of_its_oxygens_on_Si": 0.59, "share_of_its_oxygens_on_Hf": 0.59}}, "Si_O_Si_bridges": 45, "oxygens_on_one_Si": 6, "O_O_bonds": 0}, "structure_from_the_learned_potentials": {"cell_angstrom": [10.5, 10.5, 28.0], "elements": "O O O O O O O O Si O Si O O O Si O Si O O Si O Si O O Si Si Si O O O Si O O O Si O Si O O O Si O O O O O O O O Si Si Si Si O Si O O O O Si O O Si O Si O Si O O O Si Si Hf O O Hf Hf O O O O Hf O O O O O Hf O Hf O O O O Hf O O Hf O Hf O Hf O O O O O O Hf O O O O Hf Hf Hf O Hf O O Hf O O O Hf O Hf O O O Hf Hf O O Hf O Hf O O O Hf O Hf O Rb Ge O O O Ge Rb O O", "tags": "001010101101101100101000000111100101010101101000101000101111001110101011212122221212212111121121211212122211222212112122112122122122112111121211111111111", "positions_angstrom": [[5.346, 7.885, 5.661], [6.791, 5.822, 6.061], [7.576, 9.93, 10.493], [0.037, 2.566, 6.877], [8.911, 7.584, 10.492], [3.437, 4.273, 8.296], [8.56, 5.648, 12.291], [1.665, 0.792, 5.908], [3.785, 9.118, 11.474], [7.473, 1.937, 10.486], [1.586, 2.216, 6.671], [7.246, 4.915, 10.151], [0.788, 9.481, 10.644], [2.336, 8.826, 7.407], [8.075, 0.688, 9.637], [1.863, 3.438, 10.266], [7.77, 0.373, 6.509], [4.191, 5.452, 6.037], [7.065, 3.545, 12.442], [1.474, 7.513, 7.883], [5.539, 1.425, 12.139], [8.383, 5.905, 6.331], [7.542, 0.557, 8.105], [5.347, 9.317, 7.857], [9.937, 8.491, 6.121], [5.214, 8.133, 8.972], [2.143, 9.734, 6.046], [1.127, 4.115, 12.896], [8.028, 9.615, 14.505], [4.06, 8.555, 9.986], [0.034, 0.295, 11.214], [5.153, 6.782, 8.056], [8.458, 3.424, 8.196], [3.162, 2.54, 12.362], [2.932, 2.97, 9.11], [3.379, 0.186, 11.288], [5.375, 6.476, 6.459], [9.984, 0.671, 15.086], [8.534, 5.994, 7.956], [2.534, 8.211, 11.949], [9.028, 3.075, 6.698], [8.012, 1.363, 13.194], [9.799, 5.103, 10.036], [8.937, 9.77, 6.21], [0.456, 6.846, 11.759], [9.098, 7.178, 5.584], [3.725, 9.862, 5.605], [1.899, 6.135, 7.104], [9.677, 0.778, 9.906], [8.52, 4.809, 9.066], [7.551, 8.376, 10.904], [2.922, 4.879, 6.865], [5.168, 9.394, 6.228], [10.449, 7.977, 7.575], [8.988, 0.195, 13.872], [0.84, 8.941, 5.342], [6.455, 7.762, 9.904], [0.815, 1.608, 11.781], [9.825, 10.206, 12.559], [1.664, 3.02, 11.847], [6.382, 10.398, 5.795], [2.355, 1.893, 8.057], [1.306, 7.97, 10.93], [4.179, 2.296, 9.932], [7.052, 1.993, 12.05], [8.192, 1.866, 6.001], [4.113, 1.622, 11.411], [2.261, 3.598, 6.073], [1.622, 7.302, 9.48], [8.988, 4.465, 5.846], [9.572, 6.269, 11.171], [7.119, 5.016, 11.793], [3.961, 2.28, 22.233], [3.896, 0.778, 18.05], [2.672, 4.033, 22.603], [5.587, 0.209, 17.036], [1.296, 4.032, 21.133], [0.174, 9.283, 20.837], [7.953, 5.776, 20.643], [7.948, 9.277, 20.642], [4.81, 9.085, 12.665], [3.958, 9.28, 22.234], [7.03, 5.655, 16.875], [5.427, 5.781, 20.836], [5.112, 7.53, 22.654], [9.809, 8.86, 17.483], [2.7, 9.281, 20.651], [6.103, 7.346, 17.244], [0.523, 7.018, 14.9], [1.543, 5.386, 14.522], [1.332, 4.085, 18.783], [7.918, 7.529, 22.595], [1.465, 0.44, 19.019], [10.136, 6.079, 17.737], [1.295, 7.533, 21.135], [1.924, 7.545, 18.811], [2.667, 0.531, 22.605], [2.857, 9.405, 18.488], [0.535, 4.202, 15.801], [3.964, 5.78, 22.231], [1.444, 1.869, 16.858], [6.547, 4.032, 21.128], [2.223, 6.035, 16.621], [10.358, 7.533, 22.658], [5.114, 4.031, 22.656], [2.67, 7.533, 22.607], [9.237, 3.336, 17.722], [5.402, 4.346, 15.186], [9.206, 9.28, 22.226], [2.704, 5.784, 20.65], [0.176, 2.283, 20.837], [5.422, 9.283, 20.838], [4.561, 8.846, 17.645], [9.208, 2.282, 22.227], [8.177, 9.344, 18.562], [5.695, 4.232, 17.223], [5.11, 0.532, 22.658], [7.806, 2.266, 18.538], [7.916, 0.533, 22.591], [10.357, 0.532, 22.655], [0.69, 7.492, 16.812], [5.25, 10.361, 15.161], [7.919, 4.034, 22.604], [6.744, 0.428, 18.968], [6.54, 0.532, 21.126], [7.95, 2.29, 20.643], [2.54, 2.207, 18.422], [0.179, 5.784, 20.842], [10.361, 4.03, 22.657], [9.177, 0.701, 18.249], [1.293, 0.532, 21.133], [9.208, 5.78, 22.229], [4.734, 6.06, 17.968], [3.782, 3.749, 17.985], [6.542, 7.532, 21.125], [7.029, 9.224, 16.912], [2.884, 5.645, 18.429], [6.962, 7.714, 19.002], [6.445, 2.188, 16.973], [2.702, 2.278, 20.651], [6.228, 8.932, 14.03], [5.424, 2.283, 20.838], [0.178, 0.346, 16.966], [6.617, 3.843, 19.018], [2.557, 0.178, 14.257], [5.089, 5.706, 14.155], [1.722, 9.407, 16.787], [5.701, 7.217, 14.998], [3.381, 5.831, 13.97], [0.035, 4.423, 17.466], [8.426, 3.774, 14.871], [5.854, 5.736, 12.528], [7.259, 8.22, 12.442]]}, "structure_after_r2SCAN": {"cell_angstrom": [10.5, 10.5, 28.0], "elements": "O O O O O O O O Si O Si O O O Si O Si O O Si O Si O O Si Si Si O O O Si O O O Si O Si O O O Si O O O O O O O O Si Si Si Si O Si O O O O Si O O Si O Si O Si O O O Si Si Hf O O Hf Hf O O O O Hf O O O O O Hf O Hf O O O O Hf O O Hf O Hf O Hf O O O O O O Hf O O O O Hf Hf Hf O Hf O O Hf O O O Hf O Hf O O O Hf Hf O O Hf O Hf O O O Hf O Hf O Rb Ge O O O Ge Rb O O", "tags": "001010101101101100101000000111100101010101101000101000101111001110101011212122221212212111121121211212122211222212112122112122122122112111121211111111111", "positions_angstrom": [[5.346, 7.885, 5.661], [6.791, 5.822, 6.061], [7.593, 9.937, 10.506], [0.037, 2.566, 6.877], [8.922, 7.563, 10.395], [3.437, 4.273, 8.296], [8.498, 5.644, 12.206], [1.665, 0.792, 5.908], [3.786, 9.071, 11.382], [7.475, 1.957, 10.419], [1.586, 2.216, 6.671], [7.204, 4.929, 10.055], [0.778, 9.409, 10.537], [2.336, 8.826, 7.407], [8.075, 0.685, 9.618], [1.826, 3.388, 10.224], [7.77, 0.373, 6.509], [4.191, 5.452, 6.037], [6.964, 3.589, 12.351], [1.474, 7.513, 7.883], [5.578, 1.409, 12.112], [8.383, 5.905, 6.331], [7.542, 0.557, 8.105], [5.347, 9.317, 7.857], [9.937, 8.491, 6.121], [5.214, 8.133, 8.972], [2.143, 9.734, 6.046], [0.979, 3.949, 12.756], [7.778, 9.858, 14.324], [3.973, 8.51, 9.888], [0.013, 0.204, 11.11], [5.153, 6.782, 8.056], [8.458, 3.424, 8.196], [3.141, 2.488, 12.323], [2.932, 2.97, 9.11], [3.439, 0.152, 11.262], [5.375, 6.476, 6.459], [10.015, 0.454, 14.903], [8.534, 5.994, 7.956], [2.516, 8.228, 11.924], [9.028, 3.075, 6.698], [8.183, 1.534, 13.041], [9.796, 5.071, 10.034], [8.937, 9.77, 6.21], [0.437, 6.826, 11.744], [9.098, 7.178, 5.584], [3.725, 9.862, 5.605], [1.899, 6.135, 7.104], [9.682, 0.753, 9.821], [8.52, 4.809, 9.066], [7.593, 8.371, 10.88], [2.922, 4.879, 6.865], [5.168, 9.394, 6.228], [10.449, 7.977, 7.575], [8.946, 0.216, 13.703], [0.84, 8.941, 5.342], [6.425, 7.799, 9.942], [0.854, 1.453, 11.706], [9.733, 10.109, 12.407], [1.633, 2.889, 11.763], [6.382, 10.398, 5.795], [2.355, 1.893, 8.057], [1.306, 7.92, 10.898], [4.189, 2.302, 9.925], [7.067, 2.041, 11.98], [8.192, 1.866, 6.001], [4.145, 1.599, 11.39], [2.261, 3.598, 6.073], [1.621, 7.226, 9.467], [8.988, 4.465, 5.846], [9.558, 6.266, 11.133], [7.058, 5.04, 11.672], [3.982, 1.854, 21.889], [3.898, 0.352, 17.818], [2.693, 3.607, 22.259], [5.545, -0.171, 16.761], [1.316, 3.606, 20.789], [0.194, 8.856, 20.493], [7.974, 5.349, 20.298], [7.969, 8.851, 20.298], [4.942, 8.917, 12.423], [3.979, 8.854, 21.89], [7.006, 5.247, 16.52], [5.447, 5.355, 20.491], [5.133, 7.104, 22.31], [9.744, 8.483, 17.144], [2.72, 8.854, 20.306], [6.066, 6.926, 16.939], [0.351, 6.629, 14.714], [1.535, 5.138, 14.334], [1.35, 3.658, 18.489], [7.938, 7.103, 22.251], [1.44, 0.032, 18.686], [10.139, 5.632, 17.488], [1.316, 7.107, 20.791], [1.888, 7.13, 18.522], [2.688, 0.104, 22.261], [2.848, 8.986, 18.168], [0.651, 3.809, 15.566], [3.984, 5.354, 21.887], [1.496, 1.459, 16.558], [6.568, 3.606, 20.784], [2.248, 5.739, 16.32], [10.379, 7.107, 22.314], [5.135, 3.605, 22.312], [2.69, 7.107, 22.262], [9.252, 2.895, 17.376], [5.202, 4.124, 14.872], [9.227, 8.854, 21.882], [2.724, 5.358, 20.306], [0.197, 1.856, 20.493], [5.443, 8.856, 20.494], [4.548, 8.429, 17.372], [9.229, 1.855, 21.883], [8.123, 8.952, 18.217], [5.673, 3.818, 16.859], [5.13, 0.105, 22.314], [7.791, 1.87, 18.19], [7.937, 0.107, 22.247], [10.377, 0.105, 22.311], [0.625, 7.112, 16.599], [5.029, 10.081, 14.936], [7.94, 3.608, 22.26], [6.73, 0.024, 18.629], [6.56, 0.106, 20.782], [7.971, 1.863, 20.299], [2.572, 1.807, 18.112], [0.2, 5.357, 20.498], [10.382, 3.604, 22.313], [9.164, 0.291, 17.996], [1.314, 0.106, 20.789], [9.229, 5.353, 21.885], [4.736, 5.633, 17.692], [3.764, 3.346, 17.61], [6.563, 7.106, 20.781], [6.97, 8.811, 16.54], [2.888, 5.236, 18.11], [6.979, 7.299, 18.663], [6.409, 1.8, 16.642], [2.722, 1.852, 20.307], [6.201, 8.748, 13.904], [5.444, 1.856, 20.493], [0.189, -0.029, 16.745], [6.611, 3.436, 18.671], [2.429, 0.124, 14.082], [4.964, 5.539, 13.893], [1.691, 8.995, 16.5], [5.619, 6.975, 14.792], [3.282, 5.726, 13.628], [0.059, 3.983, 17.19], [8.572, 3.994, 14.568], [5.757, 5.756, 12.311], [7.409, 8.117, 12.426]]}, "run_times": ["melt and quench of 2 cells with the learned potential PET-MAD, 64 runs (153 atoms): 1,929 to 5,661 s each on 4 vCPUs (AMD EPYC, Intel Xeon).", "r²SCAN relaxation, 128 runs (153 atoms): 96 to 841 s each on 16 vCPUs (AMD EPYC, Intel Xeon).", "HSE06 single point, 4 runs (153 atoms): 446 to 728 s each on 16 vCPUs (AMD EPYC, Intel Xeon)."]}